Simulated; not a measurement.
{"formula": "Tb(SeO3)Cl", "space_group": "Pnma", "property": "large polarons", "method": {"name": "r²SCAN, by Fröhlich's model and Feynman's solution of it, from the band masses, the Born charges and the vibrations at Γ", "program": "our DFT code", "known_error": "In our tests on six simple semiconductors and halides, the electrons' coupling lay within 20% of the value that follows from measurements in five (listed by Devreese, arXiv:cond-mat/0004497) and was half of it in CuCl (whose measured phonon we took from memory), and holes, edges of d or f bands and compounds of Pb, Bi or Po weren't tested; none of those tests used our PAW files with 4f in the core."}, "notes": ["Spin–orbit coupling is left out. Where an edge is made of the levels of Se, other than s levels, it can change that carrier's mass severalfold, and the other values change with the mass.", "With 4f held in the core, the band edges are those of the other electrons, and the real crystal may have a 4f level between them.", "Masses are in electron masses, at the polar phonons' energy from each band edge, and α is the Fröhlich coupling. The model leaves out short-range forces, which can trap a carrier whatever its α.", "Here k is in the reciprocal vectors of the cell that is given.", "The remaining notes are on the crystal's structure and ground state.", "Tb is calculated as trivalent, with its 4f electrons held in the core, so their moment and levels are left out. Its PAW file is pslibrary's, regenerated with an added f projector that was set by agreement with VASP.", "Tb's filled 4f level can really lie above the anions' bands, and narrow the gap greatly.", "The gap in r²SCAN is usually too narrow, unless a real 4f level lies inside it."], "caution": "Some of these results are doubtful; see the notes after them.", "structure": {"cell": {"a": 7.308, "b": 6.977, "c": 8.832}, "sites": [["Tb", "4c", 0.1046, 0.25, 0.0385], ["Se", "4c", 0.2117, 0.25, 0.6319], ["Cl", "4c", 0.4376, 0.25, 0.1841], ["O", "4c", 0.2507, 0.25, 0.8185], ["O", "8d", 0.1413, 0.5736, 0.069]], "relaxed_in": "r²SCAN", "starting_structure": "a calculated one from the Materials Project"}, "values": {"electron_frohlich_coupling": null, "electron_polaron_binding_meV": null, "electron_polaron_mass_m_e": null, "hole_frohlich_coupling": 7.38, "hole_polaron_binding_meV": null, "hole_polaron_mass_m_e": null, "mean_longitudinal_polar_phonon_meV": 43}, "ground_state": {"method": "r²SCAN", "program": "our DFT code", "energy_above_hull_meV_per_atom": 0, "magnetic_order_without_4f_moments": "none"}, "notes_on_the_results": {"notes": ["ε∞ is 3.19 and ε₀ is 8.37, and 1/ε∞ − 1/ε₀, as a mean over directions, is 0.194. The longitudinal polar modes that screen most lie between 13 and 99 meV. One mean stands for them only roughly.", "Electrons, at a point near k = (0, 0.27, 0.25): the conductivity mass is 3.9, and α uses ⟨√m⟩² = 5.4. Summed over the polar modes, α is 8.52, and with a mean phonon of 43 meV the length √(ħ/2mω) is 4.0 Å. The polaron is bound by 457 meV, and its mass is 390. With the band's anisotropy, the coupling adds to the polaron's mass, to first order, as α = 12.94 would in a round band. By direction and band, the masses run from about 1.6 to 34 or more, so one mass stands for them only roughly. The polaron's binding and mass are unsure, since so strongly coupled a carrier may well trap itself and hop, which a large polaron's model doesn't describe. None of these numbers for the electrons counts as a value, since in some directions their band turns back short of the energy at which its mass is fitted, so that the fitted masses jump from one direction to the next.", "Holes, at the zone-boundary point k = (0.5, 0, 0): the conductivity mass is 3.9, and α uses ⟨√m⟩² = 4.0, over 2 bands. Summed over the polar modes, α is 7.38, and with a mean phonon of 43 meV the length √(ħ/2mω) is 4.7 Å. The polaron is bound by 376 meV, and its mass is 90. The bands' mixing, which is left out, would make the polaron heavier. By direction and band, the masses run from about 1.6 to 8.3 or more, so one mass stands for them only roughly. The polaron's binding and mass count as no value, since so strongly coupled a carrier may well trap itself and hop, which a large polaron's model doesn't describe.", "Each band within 0.12 eV of an edge is calculated out to 0.4 Å⁻¹ from it, and interpolated smoothly between the calculated directions. The conductivity mass is from the carriers' mean squared speed in those bands, by Boltzmann's weights. Their kT is set to two fifths of the phonons' energy, so that a parabolic band's current would be carried at that energy.", "For the coupling and the range of masses, a band is taken as a parabola in each direction, which understates α and the polaron's mass where it flattens further out. Where it doesn't reach the phonons' energy, the parabola is fitted where it comes nearest to that, and is rough. In the coupling, a split-off band counts by its Boltzmann factor at 300 K, or is left out if it's over 0.04 eV away and flat in some direction. A polaron's mass is the conductivity mass times the factor that Feynman's whole solution gives for the ellipsoid that best fits its band."]}, "run_times": {"this_property": ["Our DFT code, r²SCAN DFPT Γ-point phonons, permittivity and Born charges with their ground state (24 atoms, 24 k-points, 96-point k-mesh for the field's response in a reduced basis): 13 min on 16 vCPUs (AMD EPYC).", "Our DFT code, r²SCAN single point with band energies, 2 runs (24 atoms, 24 k-points): 15 s (bands at 56 k-points) and 25 s (bands at 204 k-points) on 16 vCPUs (AMD EPYC).", "Our DFT code, r²SCAN single point with band energies (24 atoms, 24 k-points, bands at 1 k-point): 15 s on 4 vCPUs (AMD EPYC).", "Together these used 3.5 vCPU-hours."]}}